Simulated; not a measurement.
{"formula": "SrTiO3", "space_group": "P6_3/mmc", "property": "dielectric response", "method": {"name": "r²SCAN perturbation theory, at 0 K", "program": "dft", "known_error": "In our tests against measurements, in r²SCAN, electronic permittivities over 5, in transition metals' compounds, were typically 16% too high (12 crystals)."}, "notes": ["The indices and the reflectance, at normal incidence, hold well below the gap and above the vibrations, and the polarisability is by Clausius and Mossotti's relation. A single permittivity is a mean over directions, and the single index and the reflectance follow from the mean electronic permittivity. The principal indices are listed lowest first, and the birefringence is their spread.", "Tensors have x along a and y in the plane of a and b, and a Born tensor is that of the atom at its site's listed position, with a row for each direction of the field. An element's sites are numbered in the structure's order.", "The listed frequencies are harmonic, at Γ and transverse, with each degenerate set given once, and a negative one is imaginary. Stability away from Γ wasn't calculated.", "The remaining notes are on the crystal's structure and ground state.", "The gap in r²SCAN is typically 20 to 30% too narrow, by our tests."], "caution": "The crystal's structure or ground state is in some doubt; see the notes after the results.", "structure": {"cell": {"a": 5.576, "c": 13.743}, "sites": [["Sr", "2b", 0, 0, 0.25], ["Sr", "4f", "1/3", "2/3", 0.1037], ["Ti", "2a", 0, 0, 0], ["Ti", "4f", "1/3", "2/3", 0.6532], ["O", "6h", 0.5112, 0.0224, 0.25], ["O", "12k", 0.1644, 0.3288, 0.582]], "relaxed_in": "r²SCAN", "starting_structure": "a calculated one from the Materials Project"}, "values": {"static_permittivity": null, "electronic_permittivity": 5.2, "ionic_permittivity": null, "refractive_index": 2.28, "principal_refractive_indices": [2.26, 2.26, 2.319], "birefringence": 0.058, "reflectance_below_the_gap": 0.152, "electronic_polarisability_Å3_per_formula_unit": 8.59, "static_permittivity_tensor": null, "electronic_permittivity_tensor": [[5.11, 0, 0], [0, 5.11, 0], [0, 0, 5.38]], "born_charges_e": [{"site": "Sr1", "mean": 2.52, "tensor": [[2.57, 0, 0], [0, 2.57, 0], [0, 0, 2.41]]}, {"site": "Sr2", "mean": 2.65, "tensor": [[2.72, 0, 0], [0, 2.72, 0], [0, 0, 2.51]]}, {"site": "Ti1", "mean": 7.39, "tensor": [[7.43, 0, 0], [0, 7.43, 0], [0, 0, 7.33]]}, {"site": "Ti2", "mean": 5.86, "tensor": [[5.46, 0, 0], [0, 5.46, 0], [0, 0, 6.67]]}, {"site": "O1", "mean": -2.7, "tensor": [[-1.85, 0, 0], [0, -2.96, 0], [0, 0, -3.27]]}, {"site": "O2", "mean": -3.14, "tensor": [[-1.76, 0, 0], [0, -4.61, -1.81], [0, -1.92, -3.05]]}], "infrared_active_frequencies_cm-1": [86, 104, 112, 119, 143, 188, 239, 305, 362, 456, 478, 506, 555, 746], "permittivity_that_each_adds": null, "other_optical_frequencies_cm-1": [-93, -91, -50, 26, 72, 79, 81, 91, 100, 106, 108, 109, 125, 129, 154, 181, 186, 202, 210, 212, 232, 237, 277, 363, 373, 385, 386, 410, 426, 439, 441, 464, 478, 481, 485, 534, 536, 554, 632, 633, 654, 837, 861, 869], "highest_polar_longitudinal_frequency_cm-1": 828}, "measured": ["Measured on SrTiO3 (Pm-3m): electronic permittivity 6.1 (refractive index squared).", "Measured on SrTiO3 (Pm-3m): electronic permittivity 6.2 (square of refractive index).", "Measured on SrTiO3 (Pm-3m): electronic permittivity 6.1 (from refractive index squared).", "Measured on SrTiO3 (cubic perovskite, Pm-3m): highest zone-centre phonon 546 cm⁻¹ (earlier experimental reports).", "Measured on SrTiO3 (phase not stated): refractive index 2.38 (4.2 to 300 K).", "Measured on SrTiO3 (Pm-3m): refractive index 2.49.", "Measured on SrTiO3 (Pm-3m): refractive index 2.41 (visible light).", "Measured on SrTiO3 (phase not stated): size of the birefringence 0.001 (single crystal, 99% 18O-substituted, ferroelectric, approximate low-temperature maximum, zero field, rotating analyzer).", "Measured on SrTiO3 (phase not stated): size of the birefringence 0.0024 (single crystal, fully 18O-substituted, approximate low-temperature maximum, under 1.40 kV/cm along [110], rotating analyzer)."], "ground_state": {"method": "r²SCAN", "program": "dft", "energy_above_hull_meV_per_atom": 47, "magnetic_order": "none"}, "notes_on_the_results": {"notes": ["The static permittivity is too unsure to count as a result. A vibration at Γ is imaginary, at 93i cm⁻¹, so in r²SCAN the crystal would distort, unless zero-point motion or heat holds it. The ions' response holds only at a minimum. Moving the atoms along the vibration at 93i cm⁻¹ would lower the space group to P6_3/m. As calculated, the static permittivity would be 77.9 in the plane of a and b and 250 along c, with a mean of 135.", "The lowest optical vibration's kinetic energy is 100% O, and the highest one's 95% O.", "By site, the lowest vibration's kinetic energy is 69% O2 and 31% O1.", "The structure's symmetry forbids piezoelectricity.", "The remaining notes are on the crystal's structure and ground state.", "The crystal lies 47 meV per atom above another structure of this formula, one from the Materials Project in space group I4/mcm."]}, "run_times": {"this_property": ["r²SCAN DFPT Γ-point phonons, permittivity and Born charges with their ground state (30 atoms, 50 k-points, further k-points of its own for the field's response): 2.3 min on 16 vCPUs (AMD EPYC)."]}}